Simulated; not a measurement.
{"formula": "Ce2PdS4", "space_group": "Fdd2", "property": "altermagnetism and spin splitting", "method": {"name": "r²SCAN", "program": "dft", "known_error": "Its classing of a given order agreed with a second analysis for all 137 antiferromagnets in our tests, and r²SCAN overstated the largest splitting by 40% in the one metal that we set against photoemission (Yang et al., arXiv:2405.12575)."}, "notes": ["These values belong to the calculated collinear order, which may well not be the real one, and another order would have others.", "The remaining notes are on the crystal's structure and ground state.", "r²SCAN leaves the 4f electron of trivalent Ce at the Fermi level, which can make an insulator a metal. A partly filled 4f shell has several states in r²SCAN, and a calculation can end in one that is up to 0.1 eV per atom above the lowest.", "r²SCAN can choose the wrong magnetic order, or give one to a crystal that really has none."], "caution": "Some of these results are doubtful; see the notes after them.", "structure": {"cell": {"a": 10.906, "b": 13.295, "c": 8.46}, "sites": [["Ce", "16b", 0.0486, 0.2265, 0], ["Pd", "8a", 0, 0, 0.1156], ["S", "16b", 0.0261, 0.1259, 0.7132], ["S", "16b", 0.0849, 0.1391, 0.2979]], "relaxed_in": "r²SCAN", "starting_structure": "a guess, made by putting other elements into another crystal's structure, and relaxing or resizing it with learned potentials"}, "values": {"is_altermagnet": true, "largest_spin_moment_within_a_sphere_μB": 0.18, "wave_type": "d", "mean_splitting_in_the_top_1_eV_of_filled_states_eV": 0.006, "mean_splitting_in_the_bottom_1_eV_of_empty_states_eV": 0.008, "largest_splitting_in_those_filled_states_eV": 0.042, "is_clearly_below_other_sorts_of_order": false, "best_other_order_less_best_altermagnet_meV_per_magnetic_atom": 0.0}, "ground_state": {"method": "r²SCAN", "program": "dft", "energy_above_hull_meV_per_atom": 72, "magnetic_order": "antiferromagnetic"}, "notes_on_the_results": {"notes": ["In the calculated order, spins are parallel out to 4.28 Å, and opposed in all of the Ce–Ce pairs at 4.38 Å and in all at 4.41 Å. The real crystal's pattern can be another.", "It is an altermagnet, of d-wave type. No translation or inversion takes one spin's atoms to the other's, but a twofold rotation does. So the two spins' bands are split, with a sign that changes across two surfaces through Γ. Of the orders that were searched, the best that isn't an altermagnet lies within 1 meV per Ce of it, which is too close to rank. That compares the best order of each sort on the structure and k-points of the search's rougher runs, and so leaves out what each gains by relaxing. An order that alternates from cell to cell is no altermagnet. For each of the 4 distinct ways to double the cell, the one that is most like this order was also run, with no atom moved from this order's own relaxed structure. The lowest of those, which alternates across the (111) planes, lies within 1 meV per Ce of it, which is too close to rank. The energy that is given for the best other order counts the lowest of the doubled cells too.", "The splittings leave out spin–orbit coupling, and are between each band and the same band of the other spin at its k-point. A mean splitting is over a mesh of 251 k-points that is skewed to keep off the planes where symmetry allows no splitting. The largest splitting found in the top 1 eV of the filled states is 0.042 eV, between −0.48 and −0.44 eV from the valence top, at a point near k = (0.02, 0.78, 0.58). Bands are paired in order of energy, which understates a splitting where they cross. Here k is in the reciprocal axes of the conventional cell.", "The remaining notes are on the crystal's structure and ground state.", "In r²SCAN, a gap as narrow as this crystal's is often half the real one, or less.", "Its Ce comes out tetravalent, with no moment, which is doubtful in a compound without N, O, F or Cl: in our tests Ce was trivalent in all 30 such compounds that had a gap and a measured structure, though most of their formulas ask for that. So the real crystal, if it exists, may have moments on Ce, and then a narrower gap or none, whatever the method's usual error."]}, "run_times": {"this_property": ["r²SCAN single point with band energies (14 atoms, 144 k-points, bands at 125 k-points, spin-polarised): 69 s on 16 vCPUs (Intel Xeon).", "r²SCAN single point, 6 runs (spin-polarised): from 27 s (14 atoms, 128 k-points) to 6.0 min (28 atoms, 64 k-points) on 16 vCPUs, summing to 17 min.", "Together these used 4.7 vCPU-hours."]}}